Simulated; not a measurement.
{"formula": "Gd(SO4)(OH)", "space_group": "P2_1/c", "property": "lattice thermal conductivity", "of": {"temperature_K": 300}, "method": {"name": "the phonons' Boltzmann equation with three-phonon, four-phonon and isotope scattering but none by spins, and wave-like tunnelling between branches, on forces from r²SCAN", "program": "The DFT code, and phono3py 4.13, with our own scripts for the force constants, the four-phonon rates and the isotopes' scattering", "known_error": "In our test of r²SCAN near 300 K on 44 crystals that are bonded in three dimensions, it lay typically 13% above single crystals' measured values and 50% above polycrystals', and one in ten was off by a factor of 2. None of those was a metal or a magnet, or held hydrogen. Our first tests had four-phonon rates from the quartic constants alone. With this record's method, on r²SCAN's or r²SCAN+rVV10's forces from the DFT code, 68 crystals' conductivities near 300 K lay a median of 12% above their measured values, and missed them by a factor of 1.3 on average. Most of those have no molecular ion."}, "notes": ["The conductivity is a mean over directions, for the perfect lattice as it is at 0 K, whether or not that survives to this temperature.", "The force constants were fitted to the forces in 70 randomly displaced supercells, with Born charges found by perturbation theory with PBEsol, on the crystal as relaxed in that.", "The forces are those of the antiferromagnetic state that was calculated, at 0 K. Heat that the spins carry is left out, and so is their scattering of phonons. That scattering would lower the lattice's part, above all where the spins are disordered. In our test at 300 K, MnF₂, MnO and MnTe, and NiO and Fe₂O₃ with a U, came out at 0.7 to 1.4 times their measured conductivities, but Cr₂O₃ at 3.4 times.", "The strongest bonds set the cubic forces' share, which says little of a loosely held atom.", "The carriers' medians are weighted by the heat that each mode carries, and that of the free path needn't be the product of the other two. These medians follow whichever modes still carry the heat, so more scattering can raise them.", "Branches are counted from the lowest at each wavevector.", "The phonons' mesh has 189 wavevectors, and a listed mode's share of the heat is that of all its equivalent wavevectors together. The modes nearest Γ also stand for the longer waves that the mesh misses, so their shares, and those of the lowest frequencies, depend on the mesh.", "Tunnelling between branches is in the conductivity, and is left out of the shares of the heat and of the medians.", "Hydrogen's zero-point motion is large, and its effect on the force constants is left out. In our test, r²SCAN gave LiH 1.5 times its measured conductivity, and NaH 3 times a pressed pellet's.", "The heat capacity and the diffusivity too are the vibrations' alone.", "Wavevectors q are in the reciprocal axes of the conventional cell.", "The remaining notes are on the crystal's structure and ground state.", "The gap in r²SCAN is typically 20 to 30% too narrow, by our tests.", "r²SCAN can choose the wrong magnetic order, or give one to a crystal that really has none."], "caution": "Some of these results are doubtful; see the notes after them.", "structure": {"cell": {"a": 4.413, "b": 12.254, "c": 6.953, "beta": 111.02}, "sites": [["Gd", "4e", 0.1639, 0.0618, 0.3014], ["H", "4e", 0.2128, 0.6541, -0.0206], ["S", "4e", 0.4119, 0.1475, 0.8917], ["O", "4e", 0.1982, 0.0687, 0.9511], ["O", "4e", 0.2353, 0.2503, 0.8268], ["O", "4e", 0.235, 0.5826, 0.0432], ["O", "4e", 0.2917, 0.6661, 0.431], ["O", "4e", 0.4808, 0.0991, 0.7176]], "relaxed_in": "r²SCAN", "starting_structure": "a measured one from the Crystallography Open Database"}, "values": {"conductivity_W_per_m_K": 2.3, "conductivity_by_axis_W_per_m_K": {"a": 2.9, "b": 1.9, "c": 2.3}, "principal_conductivities_W_per_m_K": [1.9, 2.1, 2.9], "isotopically_pure_conductivity_W_per_m_K": 2.3, "conductivity_in_100_nm_grains_W_per_m_K": 1.9, "conductivity_by_axis_within_one_100_nm_grain_W_per_m_K": {"a": 2.4, "b": 1.5, "c": 1.9}, "frequency_below_which_heat_is_carried_in_100_nm_grains_cm-1": {"50%": 62, "90%": 184}, "percent_of_heat_by_the_lowest_three_branches_in_100_nm_grains": 50, "lattice_thermal_diffusivity_mm2_per_s": 0.98, "isochoric_heat_capacity_MJ_per_m3_K": 2.36, "heat_carriers": {"median_free_path_nm": 15, "median_speed_km_per_s": 2.7, "median_lifetime_ps": 4.9, "percent_of_heat_capacity_that_carries_half_the_heat": 0.81}, "frequency_below_which_heat_is_carried_cm-1": {"50%": 54, "90%": 166}, "percent_of_heat_by_frequency_cm-1": {"0 to 50": 39, "50 to 100": 40, "100 to 150": 9, "150 to 200": 5, "200 to 250": 2, "250 to 300": 0, "over 300": 5}, "percent_of_heat_by_branch": {"1": 24, "2": 20, "3": 11, "4": 11, "5": 10, "6": 2, "7 to 96": 22}, "modes_that_carry_the_most_heat": [{"branch": 1, "at": "q = (1/9, 0, 0)", "equivalent_wavevectors": 2, "frequency_cm-1": 26, "speed_km_per_s": 4.2, "lifetime_ps": 16, "percent_of_heat": 3.2}, {"branch": 1, "at": "q = (1/9, 1/3, 0)", "equivalent_wavevectors": 4, "frequency_cm-1": 32, "speed_km_per_s": 3.7, "lifetime_ps": 11, "percent_of_heat": 3.1}, {"branch": 4, "at": "q = (1/9, 0, 0)", "equivalent_wavevectors": 2, "frequency_cm-1": 51, "speed_km_per_s": 5.4, "lifetime_ps": 9.1, "percent_of_heat": 3.1}, {"branch": 2, "at": "q = (1/9, 0, −1/7)", "equivalent_wavevectors": 2, "frequency_cm-1": 25, "speed_km_per_s": 4.0, "lifetime_ps": 16, "percent_of_heat": 2.9}, {"branch": 4, "at": "q = (0, 1/3, 0)", "equivalent_wavevectors": 2, "frequency_cm-1": 52, "speed_km_per_s": 5.3, "lifetime_ps": 6.8, "percent_of_heat": 2.7}, {"branch": 5, "at": "q = (0, 1/3, 1/7)", "equivalent_wavevectors": 4, "frequency_cm-1": 62, "speed_km_per_s": 4.8, "lifetime_ps": 5.6, "percent_of_heat": 2.6}, {"branch": 1, "at": "q = (0, 0, 1/7)", "equivalent_wavevectors": 2, "frequency_cm-1": 20, "speed_km_per_s": 3.0, "lifetime_ps": 29, "percent_of_heat": 2.4}, {"branch": 1, "at": "q = (0, 1/3, 0)", "equivalent_wavevectors": 2, "frequency_cm-1": 19, "speed_km_per_s": 1.9, "lifetime_ps": 40, "percent_of_heat": 2.0}], "heat_capacity_weighted_anharmonic_linewidth_percent_of_frequency": 2.2, "cubic_forces_at_classical_thermal_displacements_percent_of_harmonic": 13, "four_phonon_percent_of_heat_carrying_phonons_scattering": 8, "tunnelling_percent_of_conductivity": 14}, "ground_state": {"method": "r²SCAN", "program": "dft", "energy_above_hull_meV_per_atom": 0, "magnetic_order": "antiferromagnetic", "kind_of_order_is_decided_in_this_method": false}, "notes_on_the_results": {"notes": ["The isotopes' scattering is by Tamura's formula, with each atom's density of modes from our own sum over 10,416 wavevectors, in place of phono3py's widths.", "The four-phonon rates are our own sum of the golden rule. Beside the quartic constants, their amplitude has the cubic ones in second order, which cancel much of the quartic term where stiff bonds swing.", "Resonances, which the three-phonon rates already count, are subtracted from the four-phonon ones, and a rate that then falls below zero is set to zero.", "The direction of the lowest principal value lies along b.", "The conductivity along b may not be converged, since the mesh of phonons has no more wavevectors along b than the coarser one that checks it.", "The conductivity would be 8% higher without four-phonon scattering, and unchanged in the relaxation-time approximation.", "Our own correction for the longest sound waves, which phono3py's mesh samples poorly, gives 15% of the conductivity.", "The grains' walls are taken to scatter every phonon. The conductivity in grains includes 0.32 W/(m K) of tunnelling, which was calculated again with the walls' scattering added to the modes' widths. The values by axis within one grain include tunnelling.", "Tunnelling isn't calculated again for the mean values without four-phonon scattering and with one isotope of each element, but is held at 0.32 W/(m K).", "By the fitted force constants, the lowest optical mode at Γ is 40 cm⁻¹, moving the atoms mostly along c, with 63% of its kinetic energy on Gd, 26% on O and 11% on S; and the lowest mode of the waves that double the cell, at q = (0, 1/2, 0), is 27 cm⁻¹, moving the atoms mostly along c, with 60% of its kinetic energy on Gd, 28% on O and 11% on S. Under 40 cm⁻¹ the fit can be off by tens of cm⁻¹, and can hide a weak instability. A mode can be low because its atoms are heavy, so these shares needn't show which atom is held most loosely.", "A separate calculation of its harmonic spectrum, by frozen waves, found no imaginary mode at its own wavevectors.", "The remaining notes are on the crystal's structure and ground state.", "The magnetic order is undecided, since the lowest states are too close to rank with confidence."]}, "run_times": {"this_property": ["Drawing of randomly displaced supercells: 3 s on 4 vCPUs (Intel Xeon).", "r²SCAN single point, 74 runs (spin-polarised): from 12 s (96 atoms, 2 k-points) to 86 s (160 atoms, 6 k-points) on 16 vCPUs, summing to 39 min.", "PBEsol single point (32 atoms, 30 k-points, spin-polarised): 43 s on 4 vCPUs (AMD EPYC).", "PBEsol single point (32 atoms, 108 k-points, spin-polarised): 40 s on 16 vCPUs (AMD EPYC).", "PBEsol relaxation (32 atoms, 30 k-points, spin-polarised, 7 steps): 33 s on 16 vCPUs (AMD EPYC).", "PBEsol single point with band energies, 2 runs (32 atoms, 108 k-points, spin-polarised): 41 s (bands at 32 k-points) and 58 s (bands at 84 k-points) on 16 vCPUs (AMD EPYC).", "PBEsol DFPT permittivity and Born charges with their ground state (32 atoms, 30 k-points, further k-points of its own for the field's response, spin-polarised): 86 s on 16 vCPUs (AMD EPYC).", "phono3py and our own script, phonon Boltzmann transport with three-phonon scattering and randomly sampled four-phonon processes, after a fit of force constants to given forces (32 atoms, 189 three-phonon q-points): 71 min on 16 vCPUs (AMD EPYC).", "Together these used 30 vCPU-hours."]}}